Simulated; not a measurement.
{"formula": "Mg2CrRh5B2", "space_group": "P4/mbm", "property": "surface energy and work function", "of": {"face": "(1 0 0)", "terminations": ["Mg, with Rh at 0.38 Å beneath it as cut", "B, with Rh at 0.50 Å beneath it as cut"]}, "method": {"name": "r²SCAN on a slab", "program": "dft", "known_error": "In our r²SCAN tests on four faces of Fe and Ni, work functions were 0.25 to 1.0 eV too low, and Fe's mean surface energy matched measurement; other magnets' are untested."}, "notes": ["The slab was started in the crystal's magnetic order, and no other was tried at the face.", "The surface stress is rough: in our test on one face of a metal, it went from 0.8 to 1.9 N/m with the mesh and the thickness.", "The moments are sizes, for each element's outermost atoms, however deep those lie. Each is within a sphere whose radius is about 0.4 of its atom's shortest bond, so a change in that bond at the face changes the value by that alone.", "The cut breaks 22.0 Mg–Rh (2.76 to 2.92 Å), 14.7 Rh–Rh (2.74 to 3.04 Å), 11.0 Mg–B (2.64 to 2.87 Å), 7.3 Cr–Rh (2.59 Å) and 7.3 Rh–B (2.13 Å) bonds per nm², for the two new faces together.", "The slab's two sides differ, so its energy and stress are their means, and any pair of numbers is in the order of the terminations.", "The slab is bare and stoichiometric. A learned potential (PET-OMat) chose its cut and starting positions, from which r²SCAN relaxed it, with its middle held. A reconstruction may have been missed, and no other thickness was tried.", "The remaining notes are on the crystal's structure and ground state.", "r²SCAN can give a metal moments that are too large, or that the real one lacks, and can choose the wrong order."], "structure": {"cell": {"a": 9.399, "c": 2.897}, "sites": [["Mg", "4g", 0.1769, 0.6769, 0], ["Cr", "2a", 0, 0, 0], ["Rh", "2c", 0, 0.5, 0.5], ["Rh", "8j", 0.0711, 0.2176, 0.5], ["B", "4g", 0.3756, 0.8756, 0]], "relaxed_in": "r²SCAN", "starting_structure": "a calculated one from the Materials Cloud three-dimensional crystals database, as copied in the data set Massive Atomic Diversity", "slab": {"atoms": 80, "thickness_A": 18.8, "surface_cell": {"a": 5.79, "b": 9.4, "gamma": 90.0}}}, "values": {"mean_surface_energy_J_per_m2": 2.08, "work_function_eV": [4.13, 4.95], "mean_tensile_surface_stress_averaged_over_directions_N_per_m": 0.4, "outer_atoms_move_out_from_slab_middle_A": [{"Mg": -0.23}, {"B": -0.48}], "moment_within_spheres_of_topmost_atoms_μB": [{"Cr": 2.62}, {"Cr": 3.39}], "their_moment_within_spheres_in_the_crystal_μB": [{"Cr": 2.85}, {"Cr": 2.85}]}, "ground_state": {"method": "r²SCAN", "program": "dft", "energy_above_hull_meV_per_atom": 0, "magnetic_order": "antiferromagnetic"}, "run_times": {"this_property": ["The learned potential PET-OMat, first guess at the structure, which DFT may not use (40 atoms): 8 s on 4 vCPUs (Intel Xeon).", "The learned potential PET-OMat, screening and relaxations of candidate slabs, 3 runs (at most 96 atoms): from 67 s to 88 s (both of those: 1 face) on 16 vCPUs (AMD EPYC), summing to 3.9 min.", "r²SCAN relaxation in a fixed cell, 5 runs (80 atoms, spin-polarised, cell with vacuum): from 2.1 min (16 k-points, 6 steps) to 6.4 min (28 k-points, 5 steps) on 16 vCPUs (AMD EPYC), summing to 22 min.", "r²SCAN single point, 8 runs (spin-polarised): from 97 s (40 atoms, 432 k-points) to 7.9 min (80 atoms, 36 k-points, cell with vacuum) on 16 vCPUs (AMD EPYC), summing to 33 min.", "Together these used 16 vCPU-hours.", "These runs were for 5 cuts of its faces together."]}}